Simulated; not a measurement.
{"material": "amorphous SiO₂/largely crystalline HfO₂ with an oxide layer of 75% Pb and 25% Sr", "family": "dipole layers between amorphous silica and largely crystalline hafnia", "design": {"dopant": "Pb", "codopant": "Sr", "share": 25}, "added_cations_1e14_per_cm2": {"Pb": 5.44, "Sr": 1.81}, "method": "Learned potentials made this structure. NEP89 quenched the two films, and PET-MAD relaxed them, and then, with every mass set to 25 u, melted the middle of the stack at 5000 K, held it at 3200 K for 4.5 ps, cooled it to 1400 K in 9 ps and then to 100 K, and relaxed it. r²SCAN at 500 eV (PAW, Γ point, dipole correction) then relaxed it for up to 12 steps, towards 0.12 eV/Å. Atoms tagged 0 stayed where the potentials put them, and those tagged 2 moved as one body. The undoped stacks' and crystalline oxides' values were calculated beforehand in the DFT code, with the same PAW files. A threshold shift is the vacuum step of a blank, which is the same stack with a layer of HfO₂, less this stack's.", "check_against_measurements": "This method missed its check: for six elements, differences between mean shifts were 0.32 V off, where 0.25 was allowed and predicting no change gives 0.44. That supports a large change's direction, and not its size. The other quantities are unchecked. No measured shift was compared for Pb. Measured with Sr alone, in other stacks: the most negative of five caps of unknown dose (Kirsch et al., Applied Physics Letters, 2008), whose shifts were 0.25 to 0.6 V in size (Sivasubramani et al., VLSI Symposium 2007).", "limits": "There is no silicon channel, gate metal or fixed charge, and the layer was put at the interface by hand. The potentials have no explicit long-range electrostatics. PET-MAD's energies favour large dipoles more than r²SCAN's do, so it probably exaggerates differences between layers. The slab's free faces can set its gap. The melt's height is fixed by an assumed volume for each oxide, which the added thickness mostly repeats.", "note": "This is one small glass. Its step scatters from glass to glass by 0.6 to 1.2 V, depending on the layer, so only the mean of many is a prediction. A state's shares are as the DFT code divides it among the atoms, and another division would give other shares.", "zero_of_the_shifts": "The blank only adds HfO₂ to HfO₂, which should shift nothing, yet its vacuum step lies 0.26 ± 0.05 V from that of the stack with no layer, for an unknown cause. So the zero of these shifts is unsure by about that much, and those from the blank were mostly more negative than the measured ones.", "threshold_shift_of_all_cells_V": {"mean": -1.01, "standard_error": 0.082, "cells": 128, "mean_from_the_stack_with_no_layer": -0.745}, "r2SCAN": {"vacuum_step_hafnia_less_silica_eV": 0.259, "slab_gap_eV": 2.952, "highest_filled_state_shares": {"O": 0.94, "Si": 0.0, "Hf": 0.04, "Sr": 0.0, "Pb": 0.01}, "lowest_empty_state_shares": {"O": 0.36, "Si": 0.01, "Hf": 0.02, "Sr": 0.09, "Pb": 0.52}, "threshold_shift_V": -1.404, "largest_force_left_eV_per_angstrom": 0.18, "dopants": {"Pb": {"effective_coordination_number": 3.44, "oxygen_bond_angstrom": 2.328, "share_of_its_oxygens_on_Si": 0.28, "share_of_its_oxygens_on_Hf": 0.72}, "Sr": {"effective_coordination_number": 5.2, "oxygen_bond_angstrom": 2.557, "share_of_its_oxygens_on_Si": 0.54, "share_of_its_oxygens_on_Hf": 0.46}}, "Si_O_Si_bridges": 45, "oxygens_on_one_Si": 6, "O_O_bonds": 0}, "structure_from_the_learned_potentials": {"cell_angstrom": [10.5, 10.5, 29.0], "elements": "O O O O O O O O O Si O O Si Si O Si Si Si O O O O O O O Si O O O O O Si O O O O O O O O O O Si Si Si O Si O O O Si O O O Si Si O O Si Si Si O Si O Si Si O O Si O Si Si O Hf O O Hf Hf Hf O O Hf Hf O O O O Hf O O O O Hf Hf Hf Hf Hf O O O O Hf Hf O O O Hf O Hf O O O Hf Hf O O Hf O O Hf O Hf O O O Hf Hf O O O O O O Hf O O O O O O O O O O Sr Pb O Pb Pb Sr Pb O O O O O Pb O O Pb", "tags": "0110111011010100010100100010011100100001110011011111110100010000010011112111221212211112112211111122211222221222112122222212122111112212221211111111111111111111", "positions_angstrom": [[2.528, 2.356, 7.562], [6.14, 8.102, 10.399], [9.459, 0.494, 10.234], [9.384, 2.866, 5.289], [2.82, 2.913, 11.93], [0.841, 4.491, 11.172], [6.995, 9.661, 16.367], [5.701, 1.542, 7.948], [4.93, 2.209, 10.573], [2.377, 8.596, 9.343], [9.777, 0.232, 5.559], [2.717, 7.536, 13.361], [1.121, 2.605, 8.336], [9.304, 2.629, 12.855], [4.651, 5.591, 5.02], [5.046, 5.304, 8.174], [5.757, 1.38, 6.335], [10.162, 9.771, 9.444], [10.267, 6.33, 7.375], [8.272, 1.53, 12.287], [6.161, 8.542, 7.677], [0.676, 4.146, 8.18], [5.619, 8.904, 12.827], [8.3, 8.687, 6.008], [2.06, 7.514, 8.16], [2.782, 2.344, 5.944], [2.298, 7.915, 10.829], [6.246, 7.569, 5.234], [6.214, 5.723, 7.142], [9.797, 8.378, 10.186], [1.293, 9.815, 9.288], [9.804, 5.034, 11.182], [2.756, 3.814, 5.256], [6.211, 10.37, 5.86], [7.439, 2.209, 9.78], [10.495, 1.789, 7.495], [9.468, 9.701, 8.014], [2.093, 6.323, 5.85], [4.251, 1.66, 5.722], [3.941, 9.052, 9.104], [1.243, 2.223, 9.891], [2.584, 10.064, 12.383], [6.706, 8.83, 6.18], [8.045, 3.649, 5.876], [1.983, 8.571, 12.386], [4.89, 1.915, 13.242], [3.29, 5.213, 5.838], [8.148, 8.527, 12.21], [0.345, 2.262, 12.434], [4.75, 6.601, 9.092], [4.464, 2.886, 12.017], [5.631, 4.051, 8.985], [6.885, 10.434, 10.88], [8.926, 4.006, 12.068], [1.117, 7.121, 6.889], [8.029, 1.061, 10.761], [1.428, 1.684, 5.295], [7.371, 4.934, 5.048], [9.78, 4.975, 8.141], [1.35, 2.94, 11.346], [6.162, 5.963, 5.537], [6.855, 2.518, 5.899], [9.676, 9.382, 6.443], [8.59, 4.231, 7.316], [10.389, 1.69, 5.863], [5.303, 8.163, 8.995], [3.717, 4.89, 7.368], [0.492, 8.458, 6.198], [6.703, 9.03, 11.652], [9.264, 5.198, 9.658], [5.891, 2.472, 9.3], [9.618, 8.02, 11.756], [3.568, 9.031, 23.98], [3.562, 4.208, 18.518], [5.26, 2.97, 18.209], [7.266, 2.644, 19.76], [1.819, 2.63, 23.55], [1.82, 7.879, 23.548], [0.17, 4.115, 18.63], [7.071, 6.59, 23.917], [0.003, 2.711, 20.024], [3.568, 5.215, 22.45], [5.32, 7.878, 23.549], [8.389, 7.503, 17.768], [3.579, 4.716, 16.397], [7.009, 5.476, 20.32], [5.293, 5.534, 18.388], [0.073, 10.466, 22.449], [10.397, 5.3, 16.162], [1.758, 5.5, 18.31], [0.067, 3.781, 23.974], [5.318, 9.346, 22.16], [1.855, 1.57, 19.802], [5.335, 1.586, 19.824], [5.317, 6.903, 19.865], [8.506, 5.887, 16.522], [6.827, 4.241, 18.644], [5.299, 0.209, 18.359], [0.07, 6.591, 23.916], [3.571, 1.341, 23.922], [1.82, 4.095, 22.158], [6.979, 9.416, 18.412], [3.623, 9.436, 18.752], [8.822, 9.35, 22.156], [1.822, 1.368, 21.968], [8.823, 6.62, 21.962], [8.819, 2.628, 23.543], [0.07, 9.033, 23.974], [8.906, 1.344, 19.881], [7.067, 3.779, 23.97], [5.316, 1.366, 21.962], [7.071, 1.34, 23.913], [8.811, 6.79, 19.792], [1.816, 6.879, 19.817], [5.319, 6.618, 21.965], [1.879, 3.001, 18.238], [5.318, 2.629, 23.543], [8.819, 4.098, 22.155], [8.825, 1.37, 21.96], [0.069, 5.214, 22.448], [1.822, 6.617, 21.965], [7.07, 10.463, 22.447], [0.11, 0.204, 20.254], [3.57, 3.782, 23.976], [7.301, 4.192, 16.653], [7.068, 5.215, 22.448], [3.57, 10.464, 22.454], [0.099, 5.469, 20.311], [8.559, 0.261, 18.228], [2.234, 8.061, 18.05], [3.528, 5.47, 20.235], [3.605, 0.227, 20.351], [1.822, 9.343, 22.156], [8.821, 7.881, 23.545], [7.058, 0.178, 20.311], [3.569, 6.59, 23.92], [0.07, 1.34, 23.92], [5.317, 4.096, 22.154], [3.574, 8.03, 20.214], [7.07, 9.031, 23.973], [7.127, 7.994, 19.958], [3.59, 2.719, 20.042], [5.23, 8.205, 18.19], [8.791, 5.113, 18.513], [4.342, 6.604, 11.828], [0.218, 9.425, 17.944], [7.205, 6.461, 15.159], [4.072, 10.483, 13.87], [0.593, 3.105, 15.619], [7.877, 1.59, 16.254], [2.096, 6.462, 16.116], [0.007, 7.911, 19.649], [4.943, 4.39, 12.334], [9.168, 2.665, 14.452], [2.101, 0.254, 18.282], [0.343, 8.666, 12.582], [5.782, 8.124, 15.482], [9.695, 6.432, 11.941], [9.769, 2.744, 17.37], [5.435, 4.402, 15.073]]}, "structure_after_r2SCAN": {"cell_angstrom": [10.5, 10.5, 29.0], "elements": "O O O O O O O O O Si O O Si Si O Si Si Si O O O O O O O Si O O O O O Si O O O O O O O O O O Si Si Si O Si O O O Si O O O Si Si O O Si Si Si O Si O Si Si O O Si O Si Si O Hf O O Hf Hf Hf O O Hf Hf O O O O Hf O O O O Hf Hf Hf Hf Hf O O O O Hf Hf O O O Hf O Hf O O O Hf Hf O O Hf O O Hf O Hf O O O Hf Hf O O O O O O Hf O O O O O O O O O O Sr Pb O Pb Pb Sr Pb O O O O O Pb O O Pb", "tags": "0110111011010100010100100010011100100001110011011111110100010000010011112111221212211112112211111122211222221222112122222212122111112212221211111111111111111111", "positions_angstrom": [[2.528, 2.356, 7.562], [6.203, 8.087, 10.34], [9.54, 0.576, 10.162], [9.384, 2.866, 5.289], [2.862, 2.871, 11.881], [0.903, 4.472, 11.137], [7.576, 9.343, 15.862], [5.701, 1.542, 7.948], [4.981, 2.138, 10.55], [2.403, 8.632, 9.306], [9.777, 0.232, 5.559], [2.818, 7.605, 13.297], [1.121, 2.605, 8.336], [9.377, 2.581, 12.84], [4.651, 5.591, 5.02], [5.046, 5.304, 8.174], [5.757, 1.38, 6.335], [10.216, 9.814, 9.416], [10.267, 6.33, 7.375], [8.283, 1.576, 12.193], [6.161, 8.542, 7.677], [0.676, 4.146, 8.18], [5.686, 8.975, 12.694], [8.3, 8.687, 6.008], [2.06, 7.514, 8.16], [2.782, 2.344, 5.944], [2.342, 8.02, 10.812], [6.246, 7.569, 5.234], [6.214, 5.723, 7.142], [9.885, 8.438, 10.186], [1.34, 9.866, 9.2], [9.871, 5.032, 11.191], [2.756, 3.814, 5.256], [6.211, 10.37, 5.86], [7.485, 2.26, 9.705], [10.495, 1.789, 7.495], [9.468, 9.701, 8.014], [2.093, 6.323, 5.85], [4.251, 1.66, 5.722], [3.967, 9.071, 9.056], [1.289, 2.201, 9.865], [2.656, 10.145, 12.463], [6.706, 8.83, 6.18], [8.045, 3.649, 5.876], [2.052, 8.66, 12.375], [4.929, 1.902, 13.238], [3.29, 5.213, 5.838], [8.206, 8.545, 12.15], [0.389, 2.198, 12.35], [4.745, 6.602, 9.087], [4.487, 2.82, 11.972], [5.61, 4.049, 8.991], [6.995, 10.428, 10.717], [9.036, 4.03, 12.152], [1.117, 7.121, 6.889], [8.091, 1.106, 10.669], [1.428, 1.684, 5.295], [7.371, 4.934, 5.048], [9.78, 4.975, 8.141], [1.39, 2.917, 11.312], [6.162, 5.963, 5.537], [6.855, 2.518, 5.899], [9.676, 9.382, 6.443], [8.59, 4.231, 7.316], [10.389, 1.69, 5.863], [5.31, 8.157, 8.985], [3.717, 4.89, 7.368], [0.492, 8.458, 6.198], [6.787, 9.06, 11.543], [9.281, 5.16, 9.671], [5.918, 2.476, 9.28], [9.7, 8.051, 11.754], [4.278, 8.74, 23.456], [4.252, 3.87, 18.018], [6.022, 2.636, 17.6], [7.92, 2.357, 19.266], [2.529, 2.339, 23.026], [2.53, 7.588, 23.024], [0.83, 3.858, 18.272], [7.781, 6.299, 23.392], [0.791, 2.461, 19.679], [4.278, 4.924, 21.925], [6.029, 7.588, 23.024], [9.056, 7.272, 17.329], [4.16, 4.246, 15.896], [7.685, 5.194, 19.803], [5.93, 5.187, 17.897], [0.783, 10.175, 21.925], [11.105, 4.672, 15.907], [2.483, 5.172, 17.869], [0.777, 3.49, 23.449], [6.028, 9.055, 21.636], [2.544, 1.245, 19.279], [6.067, 1.271, 19.302], [5.986, 6.581, 19.363], [9.289, 5.65, 16.037], [7.552, 3.987, 18.142], [6.026, -0.084, 17.815], [0.78, 6.3, 23.392], [4.28, 1.05, 23.398], [2.53, 3.804, 21.634], [7.697, 9.054, 17.965], [4.337, 9.13, 18.215], [9.531, 9.059, 21.632], [2.531, 1.077, 21.444], [9.532, 6.33, 21.438], [9.529, 2.337, 23.019], [0.78, 8.742, 23.45], [9.648, 1.142, 19.262], [7.776, 3.488, 23.445], [6.026, 1.076, 21.438], [7.78, 1.049, 23.389], [9.508, 6.55, 19.326], [2.541, 6.61, 19.324], [6.029, 6.327, 21.44], [2.465, 2.672, 17.704], [6.027, 2.338, 23.019], [9.528, 3.807, 21.631], [9.535, 1.079, 21.436], [0.779, 4.924, 21.924], [2.532, 6.326, 21.441], [7.779, 10.172, 21.923], [0.819, -0.069, 19.655], [4.279, 3.491, 23.452], [7.939, 4.213, 16.176], [7.778, 4.924, 21.924], [4.279, 10.173, 21.93], [0.823, 5.218, 19.828], [9.251, -0.131, 17.707], [2.961, 7.73, 17.529], [4.23, 5.176, 19.739], [4.313, -0.074, 19.814], [2.532, 9.052, 21.632], [9.53, 7.59, 23.02], [7.754, -0.114, 19.768], [4.279, 6.299, 23.396], [0.78, 1.049, 23.396], [6.027, 3.805, 21.63], [4.274, 7.754, 19.714], [7.78, 8.74, 23.449], [7.798, 7.7, 19.53], [4.302, 2.413, 19.458], [5.94, 7.867, 17.691], [9.51, 4.895, 18.089], [4.425, 6.631, 11.848], [0.897, 9.122, 17.407], [8.431, 6.538, 14.566], [4.242, 10.35, 13.924], [0.917, 2.4, 15.505], [7.984, 1.245, 16.069], [2.697, 6.015, 15.71], [0.724, 7.634, 19.131], [4.976, 4.334, 12.263], [9.326, 2.423, 14.417], [2.83, -0.051, 17.72], [0.413, 8.726, 12.57], [6.631, 7.66, 15.022], [9.833, 6.466, 11.875], [10.086, 2.319, 17.391], [5.869, 3.859, 14.615]]}, "run_times": ["melt and quench of 2 cells with the learned potential PET-MAD, 64 runs (160 atoms): 2,044 to 4,398 s each on 4 vCPUs (AMD EPYC, Intel Xeon).", "r²SCAN relaxation, 128 runs (160 atoms): 132 to 1,260 s each on 16 vCPUs (AMD EPYC, Intel Xeon).", "HSE06 single point, 4 runs (160 atoms): 402 to 963 s each on 16 vCPUs (AMD EPYC, Intel Xeon)."]}